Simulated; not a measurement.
{"formula": "NaLuPd6O8", "space_group": "Pm-3", "property": "band gap", "method": {"name": "HSE06, without phonons or spin–orbit coupling, but for the values that name the coupling", "program": "dft", "known_error": "We have no test on such crystals, and in our tests on nine compounds of Pd, Pt or Ir without moments, none an oxide, fluoride or chloride, HSE06 missed the measured gap by 0.3 eV on average, either way."}, "notes": ["The change that spin–orbit coupling makes to the gap is from HSE06 made self-consistent with it.", "Coordinates of k are in the reciprocal axes of the conventional cell."], "caution": "Some of these results are doubtful; see the notes after them.", "values": {"band_gap_eV": 0.51, "gap_type": "direct", "valence_top_at": "Γ", "conduction_bottom_at": "Γ", "least_direct_gap_eV": 0.51, "band_gap_with_spin_orbit_eV": 0.44, "least_direct_gap_with_spin_orbit_eV": 0.44}, "structure": {"cell": {"a": 5.743}, "sites": [["Na", "1a", 0, 0, 0], ["Lu", "1b", 0.5, 0.5, 0.5], ["Pd", "6f", 0.2501, 0, 0.5], ["O", "8i", 0.2615, 0.2615, 0.2615]], "relaxed_in": "r²SCAN", "starting_structure": "a calculated one from the Materials Project"}, "ground_state": {"method": "r²SCAN", "program": "dft", "energy_above_hull_meV_per_atom": 0, "band_gap_eV": 0.0, "magnetic_order": "none"}, "notes_on_the_results": {"notes": ["The valence bands are as high at a point near k = (0.2, 0, 0), to within 0.01 eV.", "The structure was relaxed as a metal's, since r²SCAN leaves it no gap.", "In so narrow a gap the coupling may have inverted the bands, which this calculation doesn't check.", "The remaining notes are on the crystal's structure and ground state.", "The ground state's bands, in r²SCAN, touch or overlap only slightly, and that functional can close a real gap."]}, "run_times": {"this_property": ["HSE06 single point with band energies, 2 runs (16 atoms, 5×5×5 k-mesh): 47 s (bands at 6 k-points) and 64 s (bands at 3 k-points) on 16 vCPUs (AMD EPYC).", "HSE06 single point (16 atoms, 5×5×5 k-mesh): 36 s on 16 vCPUs (AMD EPYC).", "r²SCAN+SOC single point with band energies (16 atoms, 128 k-points, with a search for the band edges over many further k-points): 28 s on 16 vCPUs (AMD EPYC).", "HSE06+SOC single point with band energies, 2 runs (16 atoms, 5×5×5 k-mesh): 4.6 min (bands at 3 k-points) and 4.8 min (bands at 2 k-points) on 32 vCPUs (AMD EPYC).", "Together these used 5.8 vCPU-hours."]}}